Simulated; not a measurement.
{"material": "amorphous As₃₅Se₃₅Te₃₀", "family": "infrared chalcogenide glasses", "design": {"base": "As", "second": "Te", "second_percent": 30, "third": "Se", "third_percent": 35, "fourth": null, "fourth_percent": 0}, "nominal_atomic_percent": {"As": 35.0, "Se": 35.0, "Te": 30.0}, "method": "One cell of this glass, which learned potentials quenched from the melt and DFT then relaxed. One cell's values scatter about the glass's. The melts were cooled under a load, which was chosen to bring six trial glasses near their measured densities. So fast a quench leaves more disorder than a real glass has, and the composition may really crystallise or unmix. VASP then calculated the cells in r²SCAN+rVV10 at one k-point, without spin. A cell counts as relaxed if no force is over 0.15 eV/Å. A learned potential proposes how the ions follow a strain or a field, and directions in which it slides are pinned. That can leave one cell's modulus a fifth too high. The moduli are Voigt's averages, an upper bound. Neighbours are counted within 0.4 Å of the sum of their covalent radii but not across four-membered rings, and their means are over the atoms. The mean bond length averages each kind of bond's median. The formation energy is from the elements' crystals and molecules, whose runs had their own cutoff and k-meshes, with no correction. The electrons' responses are plain r²SCAN's. The spectrum is of independent electrons on a finer mesh, with the empty bands raised by HSE06's shift. Tauc's line is fitted where α is 100,000 to 400,000 per cm. The index is at 1550 nm, from that spectrum alone. The index leaves out the defects' absorption, below the Tauc gap or under 0.25 eV in r²SCAN. A nearly gapless cell's index can be a fifth from the others'.", "check_against_measurements": {"summary": "Against measurements on chalcogenide films and glasses, this method's mean error, and its root-mean-square error in a change, were: density 3% low and 4% (32 cases, and 1 with no value); Young's modulus 14% low and 20% (32 cases); index 7% high and 11% (18 cases); dielectric constant κ 4% high and 24% (8 cases, and 2 with no value); Tauc gap 22% low and 29% (27 cases). Over amorphous materials of all sorts, they were 1% high and 2% for 50 bond lengths, and 1% high and 13% for 53 coordination numbers. Between like materials the Tauc gap did no better than predicting no change. There were too few cases to judge dielectric constant κ. No formation energy or thermal conductivity was compared.", "properties": {"density": {"bar": "met", "least_change_taken_as_resolved": "10%"}, "Young's modulus": {"bar": "missed, with an error in a change of 20%, against a bar of 13% and 44% for predicting no change", "least_change_taken_as_resolved": "22%"}, "refractive index": {"bar": "missed, with an error in a change of 11%, against a bar of 3.5% and 22% for predicting no change", "least_change_taken_as_resolved": "13%"}, "mean bond length": {"bar": "missed, with an error in a change of 2.7% among films, against a bar of 2% and 22% for predicting no change", "least_change_taken_as_resolved": "4%"}, "mean coordination number": {"bar": "missed, with an error in a change of 13% (15% among films), against a bar of 10% and 69% for predicting no change", "least_change_taken_as_resolved": "17%"}}, "failed": {"Tauc gap, between like materials": "an error in a change of 29%, against a bar of 9% and 24% for predicting no change"}}, "atoms_in_the_cell": {"As": 34, "Se": 34, "Te": 29}, "density_g_per_cm3": 4.949, "youngs_modulus_gpa": 17.84, "mean_coordination": 2.454, "mean_bond_length_angstrom": 2.555, "formation_energy_ev_per_atom": 0.031, "bulk_modulus_gpa": 14.333, "shear_modulus_gpa": 6.901, "failures": [], "structure_from_the_learned_potential": {"cubic_cell_side_angstrom": 14.422, "positions_angstrom": {"As": [[7.474, 13.097, 8.564], [2.746, 12.708, 4.169], [9.824, 12.801, 9.262], [13.032, 8.154, 11.273], [8.255, 3.188, 10.608], [5.375, 2.717, 12.832], [14.041, 7.42, 14.317], [5.282, 10.851, 1.988], [0.251, 12.171, 3.897], [0.968, 2.932, 3.622], [12.262, 11.409, 14.382], [0.274, 0.737, 11.695], [6.768, 9.776, 7.626], [5.477, 13.995, 2.637], [0.333, 4.095, 12.466], [12.207, 7.33, 2.517], [6.473, 9.176, 13.373], [5.089, 1.79, 3.687], [9.138, 6.58, 12.454], [4.996, 5.291, 4.35], [7.911, 6.625, 6.066], [1.577, 10.733, 0.453], [8.659, 9.439, 1.894], [14.324, 12.313, 9.558], [1.138, 5.345, 4.298], [10.383, 0.755, 8.548], [7.316, 3.915, 1.886], [2.238, 8.698, 11.021], [3.633, 1.169, 12.022], [12.724, 0.411, 5.983], [8.918, 5.175, 9.231], [9.216, 13.165, 2.296], [11.298, 1.956, 4.558], [10.993, 0.313, 1.629]], "Se": [[3.111, 6.157, 3.144], [3.112, 13.949, 2.153], [13.622, 5.589, 1.446], [0.338, 8.138, 9.62], [8.78, 4.191, 12.745], [6.89, 10.529, 9.829], [7.471, 11.841, 6.497], [10.187, 6.449, 3.296], [7.286, 2.719, 3.969], [6.931, 9.951, 3.507], [7.807, 6.981, 10.494], [3.925, 7.674, 9.555], [4.163, 4.027, 0.006], [7.821, 10.904, 0.167], [7.44, 7.093, 14.14], [2.445, 6.877, 12.612], [0.809, 2.776, 10.489], [0.861, 8.685, 1.528], [11.739, 13.708, 13.939], [11.708, 8.099, 0.234], [13.839, 14.419, 3.838], [9.379, 1.667, 0.535], [13.109, 3.605, 4.053], [8.824, 8.411, 7.357], [8.157, 0.986, 7.653], [1.479, 1.597, 5.582], [6.604, 6.072, 2.731], [10.212, 3.268, 6.158], [7.184, 4.89, 7.663], [0.109, 12.393, 1.457], [3.346, 10.428, 3.463], [4.652, 8.999, 0.53], [10.469, 2.157, 10.523], [12.944, 14.152, 10.355]], "Te": [[11.013, 12.843, 6.044], [11.551, 9.927, 9.956], [4.973, 6.763, 11.769], [5.107, 0.554, 5.968], [12.235, 8.743, 6.657], [1.964, 13.914, 9.191], [13.752, 11.883, 7.074], [8.892, 14.257, 4.683], [3.9, 11.882, 9.488], [1.627, 5.213, 6.848], [3.647, 10.97, 6.892], [0.108, 8.66, 5.189], [13.159, 2.203, 13.408], [6.412, 0.038, 0.183], [10.225, 10.497, 12.38], [0.041, 11.031, 12.728], [5.394, 7.439, 5.858], [10.622, 11.014, 2.775], [4.345, 13.306, 13.163], [11.485, 5.866, 6.427], [11.958, 5.717, 10.894], [2.349, 8.409, 6.837], [9.102, 12.992, 11.756], [5.158, 1.065, 9.875], [1.754, 2.959, 14.395], [9.958, 4.121, 1.797], [13.093, 4.975, 8.469], [3.393, 2.817, 6.774], [4.96, 3.836, 10.413]]}}, "structure_relaxed_by_dft": {"cubic_cell_side_angstrom": 14.418, "positions_angstrom": {"As": [[7.334, 12.674, 8.124], [2.477, 12.51, 4.019], [9.473, 13.254, 9.333], [13.014, 8.055, 11.149], [8.782, 3.416, 10.736], [5.62, 2.567, 12.96], [13.888, 7.458, 14.336], [5.253, 10.806, 1.898], [14.404, 12.165, 3.656], [1.109, 2.858, 4.376], [11.613, 11.242, 14.076], [0.248, 0.362, 11.788], [6.935, 9.474, 7.206], [5.209, 13.894, 2.691], [0.107, 3.687, 12.709], [12.269, 7.546, 2.616], [6.571, 9.449, 13.144], [4.939, 1.806, 3.546], [9.43, 6.955, 12.361], [4.89, 5.104, 4.095], [7.771, 6.153, 5.953], [1.184, 10.917, 0.258], [8.648, 9.381, 1.769], [14.304, 12.056, 9.602], [1.023, 5.339, 4.712], [10.666, 0.925, 8.562], [7.337, 3.891, 1.626], [2.116, 8.541, 11.837], [3.954, 1.165, 11.773], [12.687, 0.491, 5.879], [9.166, 5.263, 9.072], [8.974, 13.205, 2.493], [11.081, 1.75, 4.447], [10.874, 0.105, 1.524]], "Se": [[2.832, 6.142, 3.337], [2.9, 13.765, 2.026], [13.64, 5.72, 1.606], [0.642, 8.338, 9.899], [9.51, 4.529, 12.752], [7.208, 10.587, 9.369], [7.854, 11.438, 6.099], [10.187, 6.763, 3.421], [7.227, 2.577, 3.64], [6.69, 9.429, 3.238], [8.181, 7.059, 10.341], [4.254, 8.048, 10.854], [4.205, 3.774, 0.097], [7.877, 11.01, 0.14], [7.478, 7.297, 13.829], [1.88, 6.283, 12.824], [0.568, 2.473, 10.644], [0.844, 8.81, 1.409], [10.847, 13.552, 13.707], [11.591, 8.158, 0.36], [13.881, 0.079, 3.767], [9.614, 1.876, 0.464], [13.173, 3.336, 3.994], [8.882, 8.106, 6.839], [8.821, 2.024, 7.504], [1.201, 1.966, 6.649], [6.361, 5.988, 2.41], [10.258, 3.338, 6.137], [7.033, 5.033, 7.966], [14.12, 12.548, 1.29], [3.321, 10.285, 3.343], [4.582, 9.271, 0.104], [10.96, 2.337, 10.49], [12.865, 13.827, 10.453]], "Te": [[11.196, 12.777, 6.161], [11.602, 9.855, 9.82], [4.47, 6.072, 12.761], [5.037, 0.749, 5.929], [12.736, 9.07, 6.493], [1.953, 13.747, 9.457], [13.97, 11.962, 7.012], [8.961, 14.282, 4.933], [3.918, 11.776, 9.699], [1.64, 5.638, 7.336], [3.897, 11.233, 7.021], [0.723, 8.937, 5.085], [13.228, 1.648, 13.82], [6.267, 14.386, 0.295], [10.02, 10.487, 12.041], [13.907, 10.861, 12.686], [5.299, 7.057, 5.796], [10.316, 11.03, 2.999], [4.312, 13.323, 13.079], [11.837, 6.401, 5.754], [12.476, 5.584, 10.373], [2.548, 8.775, 7.13], [7.875, 14.057, 11.25], [5.828, 1.051, 9.866], [1.607, 2.449, 0.04], [9.984, 4.111, 1.901], [13.355, 4.903, 7.803], [3.558, 2.757, 7.133], [5.246, 4.135, 10.817]]}}, "run_times": ["melt and quench on a learned NEP in LAMMPS, and an anneal on PET-MAD-S 1.6, 6 runs (97 to 103 atoms): 970 to 1,230 s each on 4 vCPUs (AMD EPYC).", "r²SCAN+rVV10 relaxation in VASP, 6 runs (97 to 103 atoms): 638 to 3,373 s each on 16 vCPUs (AMD EPYC, Intel Xeon).", "r²SCAN response to a field in VASP (97 atoms): 1,353 s on 16 vCPUs (Intel Xeon).", "r²SCAN+rVV10 force constants in VASP (97 atoms): 674 s on 16 vCPUs (AMD EPYC).", "r²SCAN+rVV10 elastic constants in VASP, 6 runs (97 to 103 atoms): 923 to 2,077 s each on 16 vCPUs (AMD EPYC).", "HSE06 levels in VASP, 4 runs (97 to 103 atoms): 212 to 247 s each on 16 vCPUs (AMD EPYC).", "r²SCAN optical spectrum in VASP, 4 runs (97 to 103 atoms): 332 to 824 s each on 16 vCPUs (AMD EPYC, Intel Xeon).", "r²SCAN response to a field in VASP, with no result, 3 runs: 113 to 13,853 s each on 16 vCPUs (AMD EPYC, Intel Xeon)."]}